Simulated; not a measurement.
{"formula": "Li5Co3O8", "space_group": "P1", "property": "electric field gradients and quadrupole couplings", "method": {"name": "r²SCAN+U (U = 2.3 eV on Co)", "program": "dft", "known_error": "In our tests on 74 crystals, none a known magnet or with a U, 83 quadrupole couplings lay typically 10% from the measured ones, but small ones can be far off, and in four salts with nearly degenerate d orbitals Fe's Mössbauer splittings were mostly 1.6 to 3 times too large."}, "notes": ["The gradients are for atoms at rest. Vzz is the tensor's principal value of largest size. A coupling is the size of eQVzz/h, for the isotope's tabulated quadrupole moment Q (Stone, IAEA, INDC(NDS)-0833, 2021). A site's number counts its element's sites in the structure's order.", "The gradients are those of the magnetic state, whose order, uneven filling of the orbitals or slight distortion can give a site a gradient or an asymmetry that the structure's symmetry forbids. Where it makes a site's atoms differ, the largest is given. An NQR line leaves out the hyperfine field of that order, which would split it.", "The remaining notes are on the crystal's structure and ground state.", "The crystal's structure is within 0.1 Å of space group P-1.", "In our tests on oxides, the gap in r²SCAN with a U missed measured ones by 0.5 eV on average, and was about as often too wide as too narrow.", "r²SCAN+U can choose the wrong magnetic order, or give one to a crystal that really has none.", "With a U, an order of the d orbitals can distort a crystal far more than it really does."], "caution": "Some of these results are doubtful; see the notes after them.", "structure": {"cell": {"a": 4.852, "b": 4.936, "c": 5.618, "alpha": 73.03, "beta": 89.75, "gamma": 80.9}, "sites": [["Li", "1a", 0, 0, 0], ["Li", "1a", 0.009, 0.9885, 0.5148], ["Li", "1a", 0.2544, 0.4914, 0.8805], ["Li", "1a", 0.4884, 0.9967, 0.765], ["Li", "1a", 0.5001, 0.9996, 0.2501], ["Co", "1a", 0.2495, 0.4974, 0.3845], ["Co", "1a", 0.7488, 0.4953, 0.6343], ["Co", "1a", 0.7536, 0.4972, 0.1272], ["O", "1a", 0.1039, 0.2785, 0.204], ["O", "1a", 0.116, 0.2716, 0.672], ["O", "1a", 0.3839, 0.7176, 0.5582], ["O", "1a", 0.3888, 0.7152, 0.0911], ["O", "1a", 0.6188, 0.2792, 0.4336], ["O", "1a", 0.6428, 0.2661, 0.9433], ["O", "1a", 0.8511, 0.7202, 0.8315], ["O", "1a", 0.8853, 0.7175, 0.3268]], "relaxed_in": "r²SCAN+U (U = 2.3 eV on Co)", "starting_structure": "a calculated one from the Alexandria database"}, "values": {"sites": {"Li1": {"Vzz_1e21_V_per_m2": -0.105, "asymmetry": 0.14, "isotope": "7Li", "quadrupole_coupling_size_MHz": 0.102, "highest_NQR_line_MHz": 0.051}, "Li2": {"Vzz_1e21_V_per_m2": 0.054, "asymmetry": 0.82, "isotope": "7Li", "quadrupole_coupling_size_MHz": 0.052, "highest_NQR_line_MHz": 0.029}, "Li3": {"Vzz_1e21_V_per_m2": -0.02, "asymmetry": 0.33, "isotope": "7Li", "quadrupole_coupling_size_MHz": 0.019, "highest_NQR_line_MHz": 0.01}, "Li4": {"Vzz_1e21_V_per_m2": -0.109, "asymmetry": 0.27, "isotope": "7Li", "quadrupole_coupling_size_MHz": 0.105, "highest_NQR_line_MHz": 0.053}, "Li5": {"Vzz_1e21_V_per_m2": 0.123, "asymmetry": 0.76, "isotope": "7Li", "quadrupole_coupling_size_MHz": 0.119, "highest_NQR_line_MHz": 0.065}, "Co1": {"Vzz_1e21_V_per_m2": -13.9, "asymmetry": 0.05, "Vzz_axis": "towards a neighbouring O", "isotope": "59Co", "quadrupole_coupling_size_MHz": 141, "highest_NQR_line_MHz": 30.2}, "Co2": {"Vzz_1e21_V_per_m2": -1.95, "asymmetry": 0.87, "Vzz_axis": "towards a neighbouring O", "isotope": "59Co", "quadrupole_coupling_size_MHz": 19.8, "highest_NQR_line_MHz": 3.89}, "Co3": {"Vzz_1e21_V_per_m2": -16.7, "asymmetry": 0.14, "Vzz_axis": "towards a neighbouring O", "isotope": "59Co", "quadrupole_coupling_size_MHz": 170, "highest_NQR_line_MHz": 36.3}, "O1": {"Vzz_1e21_V_per_m2": -8.47, "asymmetry": 0.58, "isotope": "17O", "quadrupole_coupling_size_MHz": 5.24, "highest_NQR_line_MHz": 1.49}, "O2": {"Vzz_1e21_V_per_m2": -8.74, "asymmetry": 0.79, "isotope": "17O", "quadrupole_coupling_size_MHz": 5.41, "highest_NQR_line_MHz": 1.48}, "O3": {"Vzz_1e21_V_per_m2": -8.88, "asymmetry": 0.84, "isotope": "17O", "quadrupole_coupling_size_MHz": 5.5, "highest_NQR_line_MHz": 1.49}, "O4": {"Vzz_1e21_V_per_m2": -10.3, "asymmetry": 0.33, "isotope": "17O", "quadrupole_coupling_size_MHz": 6.38, "highest_NQR_line_MHz": 1.88}, "O5": {"Vzz_1e21_V_per_m2": -3.72, "asymmetry": 0.45, "isotope": "17O", "quadrupole_coupling_size_MHz": 2.3, "highest_NQR_line_MHz": 0.667}, "O6": {"Vzz_1e21_V_per_m2": -11.1, "asymmetry": 0.52, "isotope": "17O", "quadrupole_coupling_size_MHz": 6.89, "highest_NQR_line_MHz": 1.97}, "O7": {"Vzz_1e21_V_per_m2": 7.73, "asymmetry": 0.97, "isotope": "17O", "quadrupole_coupling_size_MHz": 4.79, "highest_NQR_line_MHz": 1.27}, "O8": {"Vzz_1e21_V_per_m2": -3.67, "asymmetry": 0.7, "isotope": "17O", "quadrupole_coupling_size_MHz": 2.27, "highest_NQR_line_MHz": 0.632}}}, "ground_state": {"method": "r²SCAN+U", "program": "dft", "energy_above_hull_meV_per_atom": 7, "magnetic_order": "antiferromagnetic"}, "notes_on_the_results": {"notes": ["By Löwdin's projections, Co1's d orbitals hold 7.10 electrons, and dxy + dx²−y² − (dxz + dyz)/2 − dz² is −0.53, with z along the axis of Vzz; Co2's d orbitals hold 7.28 electrons, and dxy + dx²−y² − (dxz + dyz)/2 − dz² is −0.03, with z along the axis of Vzz; Co3's d orbitals hold 7.10 electrons, and dxy + dx²−y² − (dxz + dyz)/2 − dz² is −0.60, with z along the axis of Vzz. These counts move charge from anions to cations, so they compare only between sites with like neighbours, and to about 0.03 electron. A positive imbalance makes Vzz more positive, but uneven p orbitals, which aren't counted, often outweigh it.", "Where the asymmetry is near 1, Vzz's sign and axis say little.", "The remaining notes are on the crystal's structure and ground state.", "The crystal's relaxation began in space group P-1 with 16 atoms in the primitive cell, and didn't keep that symmetry.", "The electrons with a U may settle in several states, and this is the lowest that a search found in this cell."]}, "run_times": {"this_property": ["r²SCAN+U single point with electric field gradients (32 atoms, 168 k-points, spin-polarised): 2.5 min on 16 vCPUs (Intel Xeon).", "r²SCAN+U single point (32 atoms, 168 k-points, spin-polarised): 2.6 min on 16 vCPUs (Intel Xeon).", "Together these used 83 vCPU-minutes."]}}